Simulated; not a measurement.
{"formula": "NiPt3", "space_group": "I4/mmm", "property": "band gap", "method": {"name": "HSE06, without phonons or spin–orbit coupling", "program": "dft", "known_error": "In our tests HSE06 closed several narrow gaps, of up to 0.3 eV, and an optical one of 0.75 eV. A zero can also be false where the real crystal has a lower symmetry."}, "notes": ["The remaining notes are on the crystal's structure and ground state.", "r²SCAN can give a metal moments that are too large, or that the real one lacks, and can choose the wrong order."], "values": {"band_gap_eV": 0.0}, "structure": {"cell": {"a": 3.852, "c": 7.719}, "sites": [["Ni", "2a", 0, 0, 0], ["Pt", "2b", 0, 0, 0.5], ["Pt", "4d", 0, 0.5, 0.25]], "relaxed_in": "r²SCAN", "starting_structure": "a calculated one from the Alexandria database"}, "ground_state": {"method": "r²SCAN", "program": "dft", "energy_above_hull_meV_per_atom": 40, "band_gap_eV": 0.0, "band_gap_with_spin_orbit_eV": 0.0, "magnetic_order": "ferromagnetic"}, "notes_on_the_results": {"notes": ["Neither spin has a gap at the Fermi level in HSE06.", "The remaining notes are on the crystal's structure and ground state.", "Another structure of this formula, one built by analogy with a form of CoPt₃, in space group R-3m, lies 36 meV per atom below the crystal."]}, "run_times": {"this_property": ["HSE06 single point with band energies (4 atoms, 245 k-points, bands at 12 k-points, spin-polarised): 1.8 h on 16 vCPUs (AMD EPYC).", "HSE06 single point (4 atoms, 245 k-points, spin-polarised): 29 min on 16 vCPUs (AMD EPYC).", "Together these used 37 vCPU-hours."]}}